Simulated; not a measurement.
{"formula": "Y2IrPd3In2", "space_group": "P3m1", "property": "Bader charges", "method": {"name": "r²SCAN, with Bader's analysis of the density", "program": "our DFT code", "known_error": "In our tests on over 100 crystals, our DFT code's and VASP's mean charges of an element differed by 0.01 e in the median, and by about 0.3 e at most, in perchlorates, where our DFT code's match a calculation with all the electrons."}, "notes": ["Sites are numbered by element in the order of the structure's list, and are given only where an element's atoms differ by 0.05 e or more.", "A Bader charge is not an oxidation state: in a salt it's usually smaller, and in an alloy it also counts how the atoms share the space.", "Our own script averages the atoms' charges, and gives any maximum of the density on a bond between two like atoms of a non-metal or metalloid to those atoms.", "Electrons between the atoms, as in an electride, count as an atom's unless the density has a maximum there.", "The values leave out spin–orbit coupling."], "structure": {"cell": {"a": 4.554, "c": 8.927}, "sites": [["Y", "1a", 0, 0, 0], ["Y", "1b", "1/3", "2/3", 0.4863], ["Ir", "1a", 0, 0, 0.3308], ["Pd", "1a", 0, 0, 0.6585], ["Pd", "1b", "1/3", "2/3", 0.1526], ["Pd", "1b", "1/3", "2/3", 0.829], ["In", "1c", "2/3", "1/3", 0.254], ["In", "1c", "2/3", "1/3", 0.7457]], "relaxed_in": "r²SCAN", "starting_structure": "a calculated one from the Open Quantum Materials Database"}, "values": {"mean_charges_e": {"Y": 1.76, "Ir": -1.48, "Pd": -0.94, "In": 0.39}, "charges_of_unlike_sites_e": {"Pd1": -0.9, "Pd2": -0.92, "Pd3": -0.99, "In1": 0.43, "In2": 0.34}, "mean_basin_volumes_Å3": {"Y": 15.2, "Ir": 25.0, "Pd": 21.9, "In": 19.7}}, "ground_state": {"method": "r²SCAN", "program": "our DFT code", "energy_above_hull_meV_per_atom": 47, "magnetic_order": "none"}, "run_times": {"this_property": ["Our DFT code, r²SCAN single point with Bader charges (8 atoms, 726 k-points): 34 s on 4 vCPUs (AMD EPYC)."]}}